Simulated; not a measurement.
{"formula": "K2EuGeSe5", "space_group": "P2_1/c", "property": "relaxed structure and ground state", "method": {"name": "PBE", "program": "dft", "in_general": "The crystal is relaxed with density functional theory in a plane-wave PAW code, using PBE, a GGA functional, with spin. DFT starts from a learned potential's guess (PET-MAD or PET-OMat) where that lies near the starting structure, and from the starting structure too where the guess goes far. A few collinear magnetic orders are tried wherever a moment survives, and the relaxation keeps the starting symmetry unless such an order lowers it. All this is at 0 K, for perfectly ordered crystals, without zero-point energy, spin–orbit coupling, a Hubbard U or long-range dispersion forces.", "caveats": ["The ground state's runs didn't search the filling of the open d or f shell, so a state of lower energy, perhaps with a gap, may have been missed."]}, "caution": "Some of these results are doubtful; see the notes after them.", "values": {"volume_Å3_per_atom": 30.06, "density_g_per_cm3": 4.28, "formation_energy_eV_per_atom": -1.038, "band_gap_eV": 0.09, "least_direct_gap_eV": 0.09, "magnetic_order": "antiferromagnetic", "net_spin_moment_μB_per_formula_unit": 0.0, "largest_atomic_spin_moment_μB": 6.76}, "structure": {"cell": {"a": 11.939, "b": 10.117, "c": 8.958, "beta": 89.9}, "sites": [["K", "4e", 0.0302, 0.2084, 0.0117], ["K", "4e", 0.2029, 0.5424, 0.8694], ["Eu", "4e", 0.4832, 0.2228, 0.1078], ["Ge", "4e", 0.254, 0.0173, 0.8047], ["Se", "4e", 0.0707, 0.5085, 0.2022], ["Se", "4e", 0.2627, 0.6498, 0.5], ["Se", "4e", 0.2899, 0.2375, 0.8837], ["Se", "4e", 0.4106, 0.5297, 0.1381], ["Se", "4e", 0.4248, 0.5674, 0.6737]], "relaxed_in": "PBE", "starting_structure": "a measured one from the Crystallography Open Database", "before_relaxation": {"space_group": "P2_1/c", "cell": {"a": 11.806, "b": 9.963, "c": 8.946, "beta": 91.19}, "sites": [["K", "4e", 0.0559, 0.1995, 0.0395], ["K", "4e", 0.1978, 0.5559, 0.8743], ["Eu", "4e", 0.4837, 0.2306, 0.1053], ["Ge", "4e", 0.253, 0.0207, 0.7908], ["Se", "4e", 0.0697, 0.5143, 0.1945], ["Se", "4e", 0.2468, 0.6306, 0.5004], ["Se", "4e", 0.2878, 0.2446, 0.8572], ["Se", "4e", 0.4037, 0.5381, 0.1352], ["Se", "4e", 0.4079, 0.566, 0.6589]]}}, "measured": ["Measured at 167 K: a = 11.806 Å, b = 9.963 Å, c = 8.946 Å and β = 91.19° (Evenson and Dorhout, Inorganic Chemistry, 2001; COD 4319633). The relaxed volume is 2.9% larger. In the measured cell, the relaxed fractional coordinates put the farthest atom 0.40 Å from its measured place. One Se atom's nearest Se in the measured crystal lies at 2.44 Å, and in the relaxed one those two lie 2.62 Å apart. Either the calculation or the measurement may be at fault, since published coordinates are often much less sure than the cell."], "notes_on_the_results": {"notes": ["Relaxed K₂EuGeSe₅: space group P2_1/c, 36 atoms in the primitive cell, 30.06 Å³ per atom, 4.28 g/cm³", "Neighbours: K1 has 6 Se at 3.32 to 3.65 Å. K2 has 7 Se at 3.18 to 3.55 Å. Eu has 9 Se at 3.06 to 3.57 Å. Ge has 4 Se (1 at 2.38, 1 at 2.39 and 2 at 2.44 Å) [GeSe₄ tetrahedron, angles 103 to 116°]. Se1 has 1 Ge at 2.39 Å and 6 K at 3.37 to 3.65 Å. Se2 has 1 Ge at 2.44 Å, 1 Se at 2.62 Å (Ge–Se–Se 104°), 1 Eu at 3.27 Å and 3 K (1 at 3.40 and 2 at 3.55 Å). Se3 has 1 Ge at 2.38 Å, 2 Eu at 3.06 and 3.40 Å and 2 K at 3.26 and 3.32 Å. Se4 has 1 Ge at 2.44 Å, 1 Se at 2.77 Å (Ge–Se–Se 96°), 3 Eu (1 at 3.24, 1 at 3.26 and 1 at 3.57 Å) and 1 K at 3.46 Å. Se5 has 2 Se at 2.62 and 2.77 Å (177° apart), 3 Eu (1 at 3.07, 1 at 3.09 and 1 at 3.17 Å) and 1 K at 3.18 Å. The shortest K–Ge distance is 3.78 Å and K–K 3.90 Å.", "DFT ends in this structure both from the starting structure and from a learned potential's guess.", "Formation energy: −1.038 eV per atom, from bcc K (space group Im-3m), bcc Eu (space group Im-3m, antiferromagnetic in PBE), Ge (space group Fd-3m) and trigonal Se (space group P3_121).", "Magnetism: undecided, since the lowest states are too close to rank with confidence. One has a net moment of 3.5 μB per formula unit, and the results here are for another, which is antiferromagnetic, with no net moment. Spins are opposed in all of the Eu–Eu pairs at 4.51 Å and in all at 4.92 Å. The spins form (001) layers 1.9 to 2.5 Å apart, two up and two down. The moments within atomic spheres, whose radii are about 0.4 of each atom's shortest bond and so grow with it, are Eu ±6.76 μB.", "This is the lowest state found from 13 collinear starts. On the structure relaxed from parallel spins, rougher runs with fewer k-points give the states these energies in meV per Eu, by the share of Eu–Eu pairs that are opposed: this order (all at 4.51 Å, all at 4.92 Å, none at 5.68 Å and none at 11.94 Å), −0.9; all at 4.51 Å, all at 4.92 Å, none at 5.68 Å and all at 11.94 Å, −0.9; none at 4.51 Å, all at 4.92 Å, all at 5.68 Å and none at 11.94 Å, −0.5; none at 4.51 Å, all at 4.92 Å, all at 5.68 Å and all at 11.94 Å, −0.5; parallel, 0. With the full k-points, and relaxed only where that promised a gain, this state lies 0.8 meV per Eu below parallel spins. Relaxing this order promised next to no gain, so its structure is the one to which the parallel start relaxed. The list leaves out further states, from −0.3 up.", "Band gap (PBE): 0.09 eV, direct, at a point near k = (0.17, 0, 0.3). The valence bands are as high at the zone-boundary point k = (0, 0, 0.5), to within 0.01 eV. But PBE puts europium's filled 4f states too high, so the real gap may be much wider. Here k is in the reciprocal axes of the conventional cell."], "on_the_method": {"caveats": ["The valence bands are as high at the zone-boundary point k = (0, 0, 0.5), to within 0.01 eV. But PBE puts europium's filled 4f states too high, so the real gap may be much wider."]}}, "run_times": {"this_calculation": ["The learned potential PET-OMat, first guess at the structure, which DFT may not use (36 atoms): 11 s on 4 vCPUs (Intel Xeon).", "PBE single point, 21 runs (spin-polarised): from 15 s (36 atoms, 12 k-points) to 3.7 min (36 atoms, 96 k-points) on 16 vCPUs, summing to 31 min.", "PBE relaxation, 4 runs (36 atoms, spin-polarised): from 26 s (3×3×3 k-mesh, 2 steps) to 1.9 min (12 k-points, 9 steps) on 16 vCPUs (AMD EPYC), summing to 4.8 min.", "PBE single point with band energies, 2 runs (36 atoms, 40 k-points, spin-polarised): 2.8 min (bands at 33 k-points) and 3.2 min (bands at 71 k-points) on 16 vCPUs (AMD EPYC).", "Together these used 11 vCPU-hours."]}}